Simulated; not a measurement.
{"formula": "GaTi4Se8", "space_group": "R-3m", "property": "band gap", "method": {"name": "HSE06, without phonons or spin–orbit coupling", "program": "dft", "known_error": "In our tests HSE06 left no gap in two magnets that are measured to have one of about 1 eV or more."}, "notes": ["The calculation keeps the crystal's symmetry, so it could miss a gap that needs orbitals or charges to order, or atoms to pair."], "caution": "The crystal's structure or ground state is in some doubt; see the notes after the results.", "values": {"band_gap_eV": 0.0, "sizes_of_the_largest_moments_within_atomic_spheres_μB": {"Ti": 0.29}}, "structure": {"cell": {"a": 7.15, "c": 20.343}, "sites": [["Ga", "3a", 0, 0, 0], ["Ti", "3b", 0, 0, 0.5], ["Ti", "9d", 0.5, 0, 0.5], ["Se", "6c", 0, 0, 0.2409], ["Se", "18h", 0.1668, 0.8332, 0.5756]], "relaxed_in": "r²SCAN", "starting_structure": "a calculated one from the Alexandria database"}, "ground_state": {"method": "r²SCAN", "program": "dft", "energy_above_hull_meV_per_atom": 41, "band_gap_eV": 0.0, "magnetic_order": "ferromagnetic", "kind_of_order_is_decided_in_this_method": false}, "notes_on_the_results": {"notes": ["Neither spin has a gap at the Fermi level in HSE06.", "The remaining notes are on the crystal's structure and ground state.", "Another structure of this formula, one built by analogy with a form of GaTi₄S₈, in space group F-43m, lies 41 meV per atom below the crystal.", "The magnetic order is undecided, since the lowest states are too close to rank with confidence. DFT often gives a metal weak moments that the real one lacks, so this one's may not be real."]}, "run_times": {"this_property": ["HSE06 single point with band energies (13 atoms, 4×4×4 k-mesh, bands at 6 k-points, spin-polarised): 3.0 min on 16 vCPUs (Intel Xeon).", "HSE06 single point with band energies (13 atoms, 4×4×4 k-mesh, bands at 6 k-points, spin-polarised): 98 s on 32 vCPUs (Intel Xeon).", "PBEsol+U single point, 6 runs (13 atoms, 2×2×2 k-mesh, spin-polarised): 5 to 20 s each on 4 vCPUs, summing to 81 s.", "PBEsol+U search for the lowest filling of the orbitals (13 atoms, 2×2×2 k-mesh, spin-polarised, light settings): 1.8 min on 4 vCPUs (AMD EPYC).", "Together these used 1.9 vCPU-hours."]}}